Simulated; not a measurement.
{"formula": "Y6Pd2In", "space_group": "Immm", "property": "orbital make-up of the electronic states", "method": {"name": "r²SCAN, with Löwdin's projections of the states", "program": "our DFT code", "known_error": "In our tests on 61 crystals, our DFT code and VASP agreed within 0.05 eV on a centre and 1 point on a share nine times in ten, but another choice of orbitals often changes a share by 10 to 60% of itself, and typically moves a centre by 0.1 eV, or by 0.3 for an early metal's d and 0.7 for a metal's p."}, "notes": ["Our DFT code projects the states on free atoms' orbitals, made orthogonal by Löwdin's method, and our own script averages over energy, so counts and shares are approximate.", "A shell's centre is the mean energy of the middle 80% of its filled states, over all its element's atoms, and its marks are the means around their 10% and 90% points. Its count includes its share of the bonds, so a formally empty shell has one too.", "Energies are from the Fermi level, and states are counted down to −12 eV, or −17 for Y 4d, In 5s and In 5p. A shell may have gaps between its marks, so its centre is a mean and needn't be a level. Weight in a distant band can pull a mark far out, and the centre too.", "Densities of states are of both spins, and are converged to about 5%, except beside narrow peaks and in dips. Those at the Fermi level are averaged over about 0.1 eV, so beside a steep edge they take in its tail.", "The rest of the states lies in shells that aren't named, such as most elements' outer s, or in no orbital, as between the atoms. Most metals' empty p shells aren't projected on, so their neighbours' counts and shares take in part of that weight.", "The d shell of Y is wide enough to take in part of the neighbours' states, so its weight in the filled states and at the Fermi level can be too high.", "These states are calculated without spin–orbit coupling, which would split In 5p."], "structure": {"cell": {"a": 9.511, "b": 9.882, "c": 10.38}, "sites": [["Y", "8l", 0, 0.3008, 0.2345], ["Y", "8m", 0.1983, 0, 0.1717], ["Y", "8n", 0.2915, 0.3181, 0], ["Pd", "4g", 0, 0.1546, 0], ["Pd", "4i", 0, 0, 0.3662], ["In", "2b", 0, 0.5, 0.5], ["In", "2d", 0.5, 0, 0.5]], "relaxed_in": "r²SCAN", "starting_structure": "a calculated one from the Alexandria database"}, "values": {"filled_shells": {"Y 4d": {"electrons_per_atom": 2.0, "centre_eV": -1.52, "lower_mark_eV": -4.0, "upper_mark_eV": -0.2}, "Pd 4d": {"electrons_per_atom": 9.2, "centre_eV": -3.71, "lower_mark_eV": -4.3, "upper_mark_eV": -2.9}, "In 5s": {"electrons_per_atom": 1.2, "centre_eV": -5.76, "lower_mark_eV": -6.5, "upper_mark_eV": -3.2}, "In 5p": {"electrons_per_atom": 2.6, "centre_eV": -1.78, "lower_mark_eV": -3.5, "upper_mark_eV": -0.6}}, "states_at_the_fermi_level_per_eV_per_atom": 0.66, "mean_states_per_eV_per_atom_in_ranges_from_the_fermi_level": {"−1.5 to 0 eV": 0.75, "−0.3 to 0 eV": 0.94, "0 to 0.3 eV": 0.69, "0 to 1.5 eV": 1.18}, "shares_at_the_fermi_level_percent": {"Y 4d": 75, "In 5p": 4, "Pd 4d": 3, "the rest": 18}, "states_at_the_fermi_level_per_eV_per_atom_of_its_element": {"Y 4d": 0.74, "Pd 4d": 0.084, "In 5s": 0.025, "In 5p": 0.25}}, "ground_state": {"method": "r²SCAN", "program": "our DFT code", "energy_above_hull_meV_per_atom": 10, "magnetic_order": "none"}, "notes_on_the_results": {"notes": ["Within 1.5 eV of the Fermi level the density of states, per eV and atom and averaged over about 0.1 eV, is highest (1.71) at +0.95 eV. Within 1.5 eV of the Fermi level it is lowest (0.42) at −1.45 eV."]}, "run_times": {"this_property": ["Our DFT code, r²SCAN single point with density of states (18 atoms, 5×5×5 k-mesh, 10×10×10 k-mesh for the density of states): 2.9 min on 16 vCPUs (Intel Xeon)."]}}